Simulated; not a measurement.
{"material": "amorphous TaYO₄ on Si", "family": "amorphous insulators on silicon, germanium and other cubic channels", "design": {"channel": "Si", "host": "Y", "guest": "Ta", "share": 0.5, "nitrogen": 0}, "what": "one cell of amorphous TaYO₄", "formula": "Ta16Y16O64", "method": "Quenched from the melt with the learned potential PET-MAD, which also gave the vibrations, and relaxed with its cell in r²SCAN (our DFT code). The gap with vibrations is from one snapshot, so its difference from the gap at rest is noisy. A gap is at Γ. It passes over one filled level for every 20 anions, and up to as many empty ones that are spread over fewer than ten atoms. The optical permittivity is from r²SCAN in VASP.", "check_against_measurements": {"summary": "This method failed its check, against internal photoemission from one group on 12 channels and photoemission from seven groups on silicon. Between channels, a change in the insulator's conduction edge over the channel's valence edge was 0.68 eV off (root mean square), where 0.5 was allowed and predicting no change gives 0.70. A change of insulator was 0.69 eV off for electrons, against 0.64, and 0.87 for holes, against 0.92. Without silica, both were about twice as far off as predicting no change. Against internal photoemission, the conduction edges of insulators other than silica lay 0.5 eV too low on silicon, on average, and 0.5 eV too high on germanium. Barriers for holes were 0.7 eV too high on average, and Al₂O₃'s and HfO₂'s on silicon 0.9 to 2.3 eV too high. Nine of the alloy channels weren't compared, SiGe among them. The channel's gap, which the barrier for electrons subtracts, is unchecked, as are the density, the permittivity and the bonds.", "properties": {}}, "caveats": ["By our own rule, a cell is partly crystallised if its cations' strongest Bragg peak is over half a perfect crystal's. Glassy ones have 0.15 to 0.4 of it, and some lie between.", "The hybrid's gaps of these glasses can miss those of real films by about 2 eV either way. Silica's is 9.9 eV against a measured 8.9 (Afanas'ev and Stesmans, 2000)."], "quench_ps": 13.8, "partly_crystallised": false, "density_g_cm3": 6.465, "optical_permittivity_zz": 3.902, "gap_ev": {"r2scan": 4.166, "hse06": 5.251, "dielectric_dependent_pbe0": 6.079, "dielectric_dependent_pbe0_with_vibrations": 5.791}, "cations": {"Ta": {"anions_around": 5.812, "median_bond_angstrom": 1.972}, "Y": {"anions_around": 6.75, "median_bond_angstrom": 2.321}}, "largest_force_left_ev_angstrom": 0.049, "structure_from_learned_potential": {"lattice_angstrom": [[11.104, 0.0, 0.0], [0.0, 11.104, 0.0], [0.0, 0.0, 11.104]], "sites_fractional": [["O", 0.779, 0.2466, 0.0283], ["O", 0.1383, 0.8736, 0.3391], ["Ta", 0.179, 0.4455, 0.9244], ["Ta", 0.1573, 0.9855, 0.7171], ["O", 0.3817, 0.7319, 0.823], ["O", 0.8896, 0.6191, 0.7101], ["O", 0.2447, 0.6061, 0.9804], ["O", 0.9096, 0.9388, 0.3545], ["Y", 0.9096, 0.5551, 0.9086], ["Ta", 0.4896, 0.1453, 0.3685], ["O", 0.2259, 0.9208, 0.8713], ["Y", 0.9572, 0.1889, 0.9532], ["O", 0.1429, 0.5718, 0.7954], ["Ta", 0.431, 0.7764, 0.1332], ["O", 0.4645, 0.6264, 0.0662], ["O", 0.4714, 0.9102, 0.5828], ["Ta", 0.4443, 0.5275, 0.5393], ["O", 0.0567, 0.6094, 0.2815], ["O", 0.7121, 0.6972, 0.5177], ["O", 0.8217, 0.7067, 0.2856], ["Y", 0.5622, 0.074, 0.641], ["O", 0.4041, 0.0088, 0.3375], ["O", 0.2618, 0.5897, 0.2169], ["Y", 0.0572, 0.0399, 0.4349], ["Y", 0.7574, 0.3056, 0.4775], ["O", 0.2171, 0.3576, 0.3018], ["Ta", 0.9714, 0.7869, 0.3341], ["O", 0.4393, 0.6894, 0.5833], ["O", 0.2626, 0.3783, 0.0703], ["O", 0.5041, 0.2054, 0.7754], ["O", 0.9925, 0.9594, 0.6157], ["O", 0.491, 0.4507, 0.6836], ["Ta", 0.9107, 0.8635, 0.9778], ["Y", 0.6641, 0.3029, 0.8525], ["Y", 0.3243, 0.8472, 0.4496], ["O", 0.0554, 0.7453, 0.9451], ["O", 0.0178, 0.7987, 0.1529], ["Ta", 0.6564, 0.2577, 0.1422], ["O", 0.4149, 0.1921, 0.5119], ["O", 0.5701, 0.1346, 0.006], ["Y", 0.7001, 0.5415, 0.677], ["Y", 0.0735, 0.6112, 0.6104], ["Ta", 0.7174, 0.6029, 0.3762], ["Y", 0.3505, 0.2929, 0.6733], ["O", 0.7684, 0.9619, 0.0247], ["O", 0.2781, 0.1053, 0.7418], ["O", 0.027, 0.3722, 0.8912], ["O", 0.5113, 0.9512, 0.8077], ["O", 0.6479, 0.7395, 0.7419], ["O", 0.7571, 0.3036, 0.2672], ["O", 0.2113, 0.9872, 0.5541], ["O", 0.041, 0.1048, 0.7781], ["O", 0.3956, 0.5035, 0.374], ["O", 0.8991, 0.8976, 0.818], ["Y", 0.8338, 0.8042, 0.6399], ["Ta", 0.1839, 0.2519, 0.172], ["O", 0.632, 0.0817, 0.2243], ["O", 0.7163, 0.4989, 0.8693], ["Y", 0.3876, 0.0824, 0.9109], ["O", 0.44, 0.9448, 0.0608], ["O", 0.0252, 0.28, 0.1319], ["O", 0.8318, 0.482, 0.3999], ["O", 0.2566, 0.7987, 0.0869], ["O", 0.912, 0.1794, 0.5392], ["O", 0.1476, 0.1182, 0.2781], ["O", 0.0058, 0.0069, 0.0297], ["O", 0.9677, 0.7387, 0.4972], ["O", 0.2454, 0.1318, 0.06], ["O", 0.0725, 0.4711, 0.4721], ["O", 0.277, 0.3464, 0.8403], ["O", 0.7278, 0.3465, 0.6629], ["O", 0.8248, 0.5003, 0.0887], ["O", 0.2875, 0.4499, 0.558], ["O", 0.5811, 0.3886, 0.0634], ["O", 0.7481, 0.9938, 0.6432], ["Ta", 0.2109, 0.74, 0.8599], ["Y", 0.933, 0.4433, 0.2229], ["O", 0.606, 0.8104, 0.1218], ["O", 0.2208, 0.6679, 0.4711], ["O", 0.0543, 0.525, 0.0607], ["Ta", 0.4974, 0.8051, 0.7203], ["O", 0.8164, 0.1722, 0.8099], ["Ta", 0.6144, 0.985, 0.0878], ["Ta", 0.8864, 0.0874, 0.6792], ["Y", 0.4247, 0.4633, 0.184], ["Ta", 0.208, 0.5205, 0.3861], ["O", 0.6098, 0.4879, 0.4851], ["O", 0.8173, 0.7211, 0.9838], ["O", 0.6354, 0.1454, 0.4603], ["O", 0.6102, 0.5673, 0.2502], ["Ta", 0.1354, 0.661, 0.1244], ["O", 0.4193, 0.7677, 0.2941], ["O", 0.1546, 0.791, 0.7032], ["Y", 0.6673, 0.6028, 0.0551], ["Y", 0.1588, 0.9641, 0.1461], ["O", 0.4858, 0.2682, 0.2477]]}, "structure_after_r2scan": {"lattice_angstrom": [[11.088, -0.104, -0.019], [-0.104, 11.007, 0.016], [-0.019, 0.016, 11.243]], "sites_fractional": [["O", 0.7797, 0.2463, 0.0311], ["O", 0.137, 0.8744, 0.3429], ["Ta", 0.1769, 0.4476, 0.9233], ["Ta", 0.1558, 0.986, 0.7163], ["O", 0.3777, 0.7322, 0.8145], ["O", 0.888, 0.6174, 0.7082], ["O", 0.243, 0.6112, 0.9778], ["O", 0.9081, 0.9355, 0.3574], ["Y", 0.9082, 0.5553, 0.9069], ["Ta", 0.4915, 0.1455, 0.3709], ["O", 0.2274, 0.9205, 0.8669], ["Y", 0.9556, 0.1878, 0.957], ["O", 0.136, 0.5732, 0.7947], ["Ta", 0.43, 0.7745, 0.1373], ["O", 0.4637, 0.6246, 0.0697], ["O", 0.4727, 0.9151, 0.582], ["Ta", 0.4452, 0.5288, 0.5374], ["O", 0.0592, 0.6068, 0.2815], ["O", 0.7122, 0.6963, 0.5146], ["O", 0.8246, 0.6987, 0.2836], ["Y", 0.5657, 0.0794, 0.6418], ["O", 0.3943, 0.0143, 0.3391], ["O", 0.2631, 0.593, 0.2145], ["Y", 0.0554, 0.0409, 0.4379], ["Y", 0.7595, 0.3025, 0.4768], ["O", 0.2326, 0.3599, 0.2962], ["Ta", 0.9717, 0.7848, 0.3354], ["O", 0.4373, 0.6924, 0.5798], ["O", 0.2591, 0.3809, 0.066], ["O", 0.5026, 0.2047, 0.7793], ["O", 0.99, 0.9614, 0.6171], ["O", 0.4927, 0.4563, 0.683], ["Ta", 0.9111, 0.8642, 0.975], ["Y", 0.6645, 0.2987, 0.8571], ["Y", 0.3247, 0.849, 0.451], ["O", 0.0569, 0.7504, 0.9476], ["O", 0.0183, 0.7971, 0.1566], ["Ta", 0.6563, 0.2577, 0.1427], ["O", 0.4242, 0.1957, 0.515], ["O", 0.5702, 0.1358, 0.0073], ["Y", 0.6978, 0.5363, 0.6774], ["Y", 0.0692, 0.6064, 0.6076], ["Ta", 0.7171, 0.5984, 0.3773], ["Y", 0.3539, 0.2939, 0.6759], ["O", 0.7709, 0.9639, 0.023], ["O", 0.2779, 0.1079, 0.7417], ["O", 0.0241, 0.3711, 0.8926], ["O", 0.5134, 0.951, 0.8053], ["O", 0.647, 0.7377, 0.7368], ["O", 0.7597, 0.3023, 0.2666], ["O", 0.2095, 0.9874, 0.5553], ["O", 0.0415, 0.1045, 0.7797], ["O", 0.3967, 0.5157, 0.373], ["O", 0.8974, 0.8968, 0.8175], ["Y", 0.8341, 0.8039, 0.6371], ["Ta", 0.1852, 0.2529, 0.1722], ["O", 0.6306, 0.0813, 0.2229], ["O", 0.7165, 0.495, 0.8673], ["Y", 0.3884, 0.0776, 0.9095], ["O", 0.4447, 0.9391, 0.0549], ["O", 0.0267, 0.2829, 0.132], ["O", 0.8333, 0.4799, 0.402], ["O", 0.2568, 0.8035, 0.0949], ["O", 0.9136, 0.1822, 0.5418], ["O", 0.1383, 0.1223, 0.2793], ["O", 0.0089, 0.006, 0.0301], ["O", 0.9681, 0.7358, 0.4967], ["O", 0.2501, 0.1311, 0.0673], ["O", 0.0757, 0.4649, 0.4691], ["O", 0.2746, 0.3556, 0.8344], ["O", 0.721, 0.3365, 0.6608], ["O", 0.823, 0.4975, 0.0847], ["O", 0.2916, 0.4456, 0.5539], ["O", 0.5794, 0.3881, 0.0653], ["O", 0.7491, 0.9952, 0.6447], ["Ta", 0.2082, 0.7399, 0.8548], ["Y", 0.9281, 0.4427, 0.2199], ["O", 0.6071, 0.8108, 0.1277], ["O", 0.2191, 0.6672, 0.4712], ["O", 0.052, 0.5274, 0.0588], ["Ta", 0.498, 0.8057, 0.716], ["O", 0.8181, 0.1725, 0.813], ["Ta", 0.6171, 0.9839, 0.0869], ["Ta", 0.8872, 0.091, 0.6815], ["Y", 0.423, 0.4613, 0.1875], ["Ta", 0.2084, 0.5225, 0.3831], ["O", 0.6094, 0.4828, 0.4839], ["O", 0.8164, 0.72, 0.9843], ["O", 0.6392, 0.1377, 0.4581], ["O", 0.6119, 0.5616, 0.2502], ["Ta", 0.135, 0.6629, 0.1238], ["O", 0.4223, 0.774, 0.2969], ["O", 0.1468, 0.7912, 0.7017], ["Y", 0.6667, 0.6006, 0.057], ["Y", 0.1569, 0.9653, 0.1539], ["O", 0.4901, 0.2707, 0.2536]]}, "run_times": ["r²SCAN and HSE06 on the channel's crystal in our DFT code (8 atoms): 26 s on 16 vCPUs (Intel Xeon).", "melt, quench and vibrations of the glass with PET-MAD, 6 runs (96 atoms): 1,339 to 1,531 s each on 4 vCPUs (AMD EPYC).", "r²SCAN relaxation of the glass in our DFT code, 6 runs (96 atoms): 94 to 526 s each on 16 vCPUs (AMD EPYC, Intel Xeon).", "levels of the glass in our DFT code, once with HSE06 and twice with dielectric-dependent PBE0, 6 runs (96 atoms): 187 to 313 s each on 16 vCPUs (AMD EPYC, Intel Xeon).", "melt and quench of the insulator on the channel with PET-MAD, 10 runs (212 atoms): 615 to 3,014 s each on 16 vCPUs (AMD EPYC, Intel Xeon).", "r²SCAN relaxation of the stack in our DFT code, 10 runs (212 atoms): 126 to 382 s each on 16 vCPUs (AMD EPYC, Intel Xeon)."]}